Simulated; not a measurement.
{"formula": "Fe3Al", "space_group": "Pm-3n", "property": "magnetic moments under pressure", "method": {"name": "r²SCAN, from cells of slightly less and more volume with the shape and atoms relaxed, at 0 K", "program": "dft", "known_error": "In our tests of r²SCAN on three strongly magnetic metals, the net moment's fall with pressure was within 12% of the measured one in two of them, but three times too small in YFe₂, and in 29 crystals whose d ln m/d ln V was 1 or more, another meta-GGA found no magnetic order in half, and typically differed by a factor of two in the rest."}, "notes": ["The remaining notes are on the crystal's structure and ground state.", "r²SCAN puts the magnetic metals Cr, Fe and Co too low in energy beside many of their compounds, so one that has been made can seem unstable, most of all where that element is among its competing phases.", "r²SCAN can give a metal moments that are too large, or that the real one lacks, and can choose the wrong order."], "caution": "The crystal's structure or ground state is in some doubt; see the notes after the results.", "values": {"log_moment_slope_with_log_volume": 0.69, "hydrostatic_bulk_modulus_GPa": 144}, "measured": ["Measured on Fe3Al (Fm-3m): bulk modulus 147 GPa (sound velocities).", "Measured on Fe3Al (Fm-3m): bulk modulus 136 GPa (298 K, isothermal)."], "structure": {"cell": {"a": 4.616}, "sites": [["Fe", "6c", 0.25, 0, 0.5], ["Al", "2a", 0, 0, 0]], "relaxed_in": "r²SCAN", "starting_structure": "a calculated one from the Alexandria database"}, "ground_state": {"method": "r²SCAN", "program": "dft", "energy_above_hull_meV_per_atom": 81, "magnetic_order": "ferromagnetic"}, "notes_on_the_results": {"notes": ["With 2% less and more volume (steps of 0.02 in ln V), and the shape and atoms relaxed, in the same magnetic order, the pressure changes by +2.98 and −2.79 GPa, which is a bulk modulus of 144 GPa.", "The integral of the spin density's size, which is 2.19 μB per atom, changes by −1.43% when squeezed and by +1.33% when stretched, so d ln m/d ln V is 0.69. The net moment changes by −0.098 and +0.092 μB per formula unit.", "The remaining notes are on the crystal's structure and ground state.", "The crystal lies 81 meV per atom above another structure of this formula, one from our own calculations in space group R-3m.", "Another structure of this formula, one from the Materials Project in space group Fm-3m, lies 35 meV per atom below the crystal."]}, "run_times": {"this_property": ["r²SCAN relaxation in a fixed cell, 3 runs (8 atoms, 11×11×11 k-mesh, spin-polarised, 1 step): 6 to 13 s each on 16 vCPUs, summing to 29 s."]}}